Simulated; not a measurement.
{"formula": "SrRh2Ga2", "space_group": "P4/nmm", "property": "plasma frequency and Fermi velocity", "method": {"name": "r²SCAN", "program": "The DFT code and BoltzTraP2 26.3.1", "known_error": "In our tests on 28 metals, its plasma frequencies missed the measured ones by 13% in the median and were mostly too high, most of all in the magnets Fe and FeSn, at 1.7 and 2.6 times the measured."}, "notes": ["BoltzTraP2 interpolated the bands from 276 irreducible k-points. The sums over the Fermi surface are at 300 K, without spin–orbit coupling. The plasma frequency is Drude's, unscreened. All electrons are taken to have one mean free path λ, which isn't calculated. Correlations that make electrons heavier are left out."], "caution": "The crystal's structure or ground state is in some doubt; see the notes after the results.", "structure": {"origin_choice": 2, "cell": {"a": 4.367, "c": 9.956}, "sites": [["Sr", "2c", 0.25, 0.25, 0.2397], ["Rh", "2a", 0.75, 0.25, 0], ["Rh", "2c", 0.25, 0.25, 0.622], ["Ga", "2b", 0.75, 0.25, 0.5], ["Ga", "2c", 0.25, 0.25, 0.8793]], "relaxed_in": "r²SCAN", "starting_structure": "a calculated one from the Open Quantum Materials Database"}, "values": {"plasma_frequency_eV": 3.58, "rms_fermi_velocity_1e5_m_per_s": 5.08, "resistivity_times_mean_free_path_1e-16_ohm_m2": 20.4, "lowest_plasma_frequency_eV": 2.43, "highest_plasma_frequency_eV": 4.03, "resistivity_times_mean_free_path_along_best_axis_1e-16_ohm_m2": 16.2, "resistivity_times_mean_free_path_along_worst_axis_1e-16_ohm_m2": 41.9}, "ground_state": {"method": "r²SCAN", "program": "dft", "energy_above_hull_meV_per_atom": 39, "magnetic_order": "none"}, "notes_on_the_results": {"notes": ["The plasma frequency is 4.03 eV in the ab plane and 2.43 along c, with a root mean square of 3.58. On their own k-mesh, these sums have 0.36 states per eV and atom at the Fermi level.", "The resistivity times λ is 16.2 × 10⁻¹⁶ Ω m² in the ab plane and 41.9 along c, with a harmonic mean of 20.4.", "The remaining notes are on the crystal's structure and ground state.", "The crystal lies 39 meV per atom above another structure of this formula, one from the Materials Project in space group Fddd."]}, "run_times": {"this_property": ["r²SCAN single point with band energies (10 atoms, 256 k-points, bands at 50 k-points): 13 s on 4 vCPUs (AMD EPYC).", "r²SCAN single point with band energies, 4 runs (10 atoms, 256 k-points): from 7 s (bands at 126 k-points) to 26 s (bands at 320 k-points) on 16 vCPUs, summing to 66 s.", "BoltzTraP2, band interpolation and Boltzmann transport, 3 runs (10 atoms, 8 bands): from 4 s (50 irreducible k-points) to 5 s (276 irreducible k-points) on 4 vCPUs (AMD EPYC), summing to 13 s.", "Together these used 19 vCPU-minutes."]}}